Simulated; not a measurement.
{"formula": "Ag2WO4", "space_group": "Pnnm", "property": "relaxed structure and ground state", "method": {"name": "PBE", "program": "VASP 6.6.1", "in_general": "The crystal is relaxed with density functional theory in VASP, a plane-wave PAW code, using PBE, a GGA functional, with spin. DFT starts from a learned potential's guess (PET-MAD or PET-OMat) where that lies near the starting structure, and from the starting structure too where the guess goes far. A few collinear magnetic orders are tried wherever a moment survives, and the relaxation keeps the starting symmetry unless such an order lowers it. All this is at 0 K, for perfectly ordered crystals, without zero-point energy, spin–orbit coupling, a Hubbard U or long-range dispersion forces. VASP gives the energies, forces and stresses, and our own optimiser moves the atoms and the cell, with the stress corrected for the finite cutoff."}, "values": {"volume_Å3_per_atom": 14.37, "density_g_per_cm3": 7.65, "formation_energy_eV_per_atom": -1.249, "band_gap_eV": 1.68, "least_direct_gap_eV": 1.68, "magnetic_order": "none"}, "structure": {"cell": {"a": 6.181, "b": 10.21, "c": 12.751}, "sites": [["Ag", "2a", 0, 0, 0], ["Ag", "2c", 0, 0.5, 0], ["Ag", "4e", 0, 0, 0.283], ["Ag", "8h", 0.0128, 0.2454, 0.1439], ["W", "4f", 0, 0.5, 0.3606], ["W", "4g", 0.4835, 0.7259, 0], ["O", "4g", 0.2964, 0.3896, 0], ["O", "4g", 0.3392, 0.9158, 0], ["O", "8h", 0.1645, 0.6546, 0.3932], ["O", "8h", 0.1849, 0.1735, 0.3912], ["O", "8h", 0.1893, 0.4257, 0.272]], "relaxed_in": "PBE", "starting_structure": "a calculated one from the Materials Project", "before_relaxation": {"space_group": "Pnn2", "cell": {"a": 5.95, "b": 11.164, "c": 12.305}, "sites": [["Ag", "2a", 0, 0, 0], ["Ag", "2a", 0, 0, 0.3267], ["Ag", "2a", 0, 0, 0.6621], ["Ag", "2b", 0, 0.5, 0.3111], ["Ag", "4c", 0.0132, 0.2458, 0.1433], ["Ag", "4c", 0.0204, 0.2378, 0.4981], ["W", "2b", 0, 0.5, 0.6748], ["W", "2b", 0, 0.5, 0.964], ["W", "4c", 0.0359, 0.2494, 0.8216], ["O", "4c", 0.1276, 0.8109, 0.9366], ["O", "4c", 0.1354, 0.8114, 0.7086], ["O", "4c", 0.1497, 0.5872, 0.8205], ["O", "4c", 0.1858, 0.5795, 0.5821], ["O", "4c", 0.1921, 0.5751, 0.0567], ["O", "4c", 0.1985, 0.3666, 0.709], ["O", "4c", 0.2005, 0.3657, 0.9319], ["O", "4c", 0.2111, 0.6539, 0.3179]]}}, "notes_on_the_results": {"notes": ["Relaxed Ag₂WO₄: space group Pnnm, 56 atoms in the primitive cell, 14.37 Å³ per atom, 7.65 g/cm³", "The crystal began in space group Pnn2 with 56 atoms in the primitive cell, and ended within 0.03 Å of this higher symmetry.", "Neighbours: Ag1 and Ag2 have 6 O (2 at 2.15 to 2.27 and 4 at 2.94 to 2.98 Å, the nearest two 180° apart) and 4 Ag at 3.11 to 3.18 Å. Ag3 has 4 O (2 at 2.18 and 2 at 2.52 Å, the nearest two 142° apart) and 2 Ag at 3.07 Å [AgO₄, with angles of 91, 109, 114 and 142°]. Ag4 has 5 O (2 at 2.23 to 2.25 and 3 at 2.69 to 2.93 Å, the nearest two 156° apart) and 3 Ag (1 at 3.07, 1 at 3.11 and 1 at 3.18 Å) [1 more O at 3.29 Å]. W1 has 6 O (2 at 1.79, 2 at 1.92 and 2 at 2.21 Å) [WO₆ octahedron, uneven bonds, angles 73 to 102°]. W2 has 6 O (3 at 1.80 to 1.82 and 3 at 2.13 to 2.14 Å) [WO₆ octahedron, uneven bonds, angles 73 to 104°]. O1 and O5 have 1 W at 1.79 to 1.80 Å and 3 Ag (1 at 2.15 to 2.18 and 2 at 2.69 to 2.93 Å). O2 has 3 W (1 at 2.13 and 2 at 2.21 Å) and 1 Ag at 2.27 Å. O3 has 2 W at 1.92 and 2.14 Å and 2 Ag at 2.25 and 2.94 Å. O4 has 1 W at 1.82 Å and 3 Ag (1 at 2.23, 1 at 2.52 and 1 at 2.98 Å). The shortest W–W distance is 3.32 Å and Ag–W 3.57 Å.", "DFT ends in this structure both from the starting structure and from a learned potential's guess.", "Formation energy: −1.249 eV per atom, from fcc Ag (space group Fm-3m), bcc W (space group Im-3m) and O₂ molecules.", "Magnetism: no moments survive from a start with parallel spins.", "Band gap (PBE): 1.68 eV, direct, at a point near k = (0, 0.41, 0). Here k is in the reciprocal axes of the conventional cell."]}, "run_times": {"this_calculation": ["The learned potential PET-MAD, first guess at the structure, which DFT may not use (56 atoms): 23 s on 4 vCPUs (Intel Xeon).", "VASP, PBE single point, 2 runs (56 atoms, 12 k-points, spin-polarised, light settings): 10 to 91 min each on 32 vCPUs.", "The learned potential PET-OMat, finite-difference Hessian to precondition DFT's relaxation, 4 runs (56 atoms): 17 to 22 s each on 4 vCPUs, summing to 76 s.", "VASP, PBE relaxation, 4 runs (56 atoms): from 7.5 min (4 k-points, 2 steps) to 76 min (12 k-points, 10 steps) on 32 vCPUs, summing to 2.7 h.", "VASP, PBE single point with band energies (56 atoms, 12 k-points, bands at 105 k-points): 82 min on 32 vCPUs (AMD EPYC).", "Together these used 186 vCPU-hours."]}}